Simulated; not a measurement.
{"formula": "Hg2ZnTe3", "space_group": "Cc", "property": "point defect", "of": {"defect": "Dy on Hg's site", "site": ["Hg", "4a", 0, 0.0847, 0]}, "method": {"name": "HSE06 supercell at one k-point, with the atoms held where r²SCAN+rVV10 left them after a search in PBEsol, and corrected for its size, with the 4f electrons of Dy held in the core, as many as Dy³⁺ has", "program": "VASP 6.6.1, with our DFT code for the band gap and the permittivities, and pydefect 0.10.1 for the correction", "known_error": "This sort of defect wasn't checked systematically, but donors' levels deeper than 0.1 eV were 0.3 eV from measured ones on average, and anion vacancies' 0.5 eV; any level at which the 4f shell of Dy gains or loses an electron is missing, and so is any charge that needs one."}, "notes": ["A shallow level's depth isn't the hybrid's own, since the model takes its mass and permittivity from the study in r²SCAN.", "The remaining notes are on the crystal's structure and ground state.", "With spin–orbit coupling a gap in r²SCAN+rVV10 is usually too narrow, so it needn't be nearer the real one than the gap without."], "caution": "Some of these results are doubtful; see the notes after them.", "structure": {"cell": {"a": 7.79, "b": 13.539, "c": 7.785, "beta": 109.25}, "sites": [["Hg", "4a", 0, 0.0847, 0], ["Hg", "4a", 0.0037, 0.2551, 0.4996], ["Zn", "4a", 0.0009, 0.42, 0.9984], ["Te", "4a", 0.1163, 0.4261, 0.3588], ["Te", "4a", 0.1212, 0.2603, 0.8824], ["Te", "4a", 0.1428, 0.0846, 0.3833]], "relaxed_in": "r²SCAN+rVV10", "starting_structure": "a calculated one from the Alexandria database"}, "values": {"host_band_gap_eV": 0.66, "stable_charges": [1, 0], "transition_levels": [{"charges": "+1/0", "above_valence_band_eV": 0.66, "below_conduction_band_eV": 0.0, "kind": "shallow donor"}]}, "ground_state": {"method": "r²SCAN+rVV10", "program": "our DFT code", "energy_above_hull_meV_per_atom": 5, "magnetic_order": "none"}, "notes_on_the_results": {"notes": ["Charges from +1 to −1 were calculated, in a supercell of 48 atoms whose images lie 11.9 Å apart. There, at one mean-value k-point, away from Γ, VASP relaxed twelve defect structures with PBEsol, and then, with r²SCAN+rVV10, the best at each charge that the defect held. A relaxation stops, often at its first step in the second functional, once it is predicted to gain under 4 meV more in the first or 8 meV in the second, and that gain is counted. One that runs out of steps may have up to 50 meV left. The size correction (after Kumagai and Oba) uses a static permittivity of 16.3 to 16.6 by axis, from our DFT code's perturbation theory with r²SCAN. That functional gives this crystal a direct gap of only 0.23 eV, so the permittivity is a rough one, from a coarse k-mesh that avoids the points of high symmetry. Of two sites it is on the one that is lowest at a charge of +1, by 0.00 eV in PBEsol. Its other charges were started only there, and on another site its levels may differ.", "VASP then ran HSE06 on two of the defect's structures and on the perfect cell, with the atoms held. Those are the states that were stable in r²SCAN or might become so, and the hybrid hasn't tested any other charge. The valence-band top is the perfect cell's highest level, moved by r²SCAN's step from its k-point to the true top, and the gap of 0.7 eV is HSE06's by our DFT code. Spin–orbit coupling is left out, and may narrow that gap by up to a few tenths of an eV.", "As the Fermi level rises through the gap, the defect's charge goes from +1 to 0. (+1/0) is shallow: no deeper state of its electron was found, and a hydrogen-like model with a calculated band mass of 0.057 free-electron masses binds it by under 0.01 eV. No negative state was found to be stable in the gap.", "Counting from the valence-band top, the study from r²SCAN+rVV10's energies, in the same gap, has (+1/0) shallow, under 0.01 eV from the conduction-band bottom by a hydrogen-like model.", "At a charge of +1, it has 4 Te at 2.91 to 2.95 Å, where Hg had 4 Te at 2.82 Å.", "In HSE06 some of the charge is in a band at a charge of 0, so that state is left out.", "The 4f electrons of Dy are held in the core, so any band edge, level or trapping that they would bring is left out. At a charge of −1 the extra electrons spread widely from each of the search's usual starting structures that settled in PBEsol, whose conduction band lies too low. So four distorted starting structures were relaxed again at a k-point where that band lies 0.16 eV higher. The lowest structure that kept those electrons localised was relaxed in r²SCAN+rVV10 at the usual k-point, and kept them there too.", "These further numbers aren't settled. A state at a charge of 0 isn't counted, since some of the charge is in a band. If it is counted, then by HSE06's own states, at +1 and 0, (+1/0) lies 1.02 eV inside the conduction band. The energy of so spread an electron depends on the cell. At its one k-point, the perfect crystal's lowest empty level lies 1.20 eV above the conduction-band bottom, and the electron gains up to 0.08 eV by exchange with itself.", "With so narrow a gap in r²SCAN the bands are far from parabolic, so the band mass is rough, and so is a shallow level's depth. Only the nearest neighbours are listed, so longer bonds may be left out.", "The remaining notes are on the crystal's structure and ground state.", "In r²SCAN+rVV10, a gap as narrow as this crystal's is often half the real one, or less."]}, "run_times": {"this_property": ["Our DFT code, r²SCAN single point, 2 runs (12 atoms): 32 s (3×3×3 k-mesh) and 72 s (108 k-points) on 4 vCPUs (Intel Xeon).", "Our DFT code, r²SCAN single point with band energies, 4 runs (12 atoms): from 21 s (60 k-points, bands at 4 k-points) to 75 s (4×4×4 k-mesh, bands at 94 k-points) on 4 vCPUs, summing to 2.6 min.", "Our DFT code, HSE06 single point (12 atoms, 36 k-points): 1.7 min on 16 vCPUs (AMD EPYC).", "Our DFT code, HSE06 single point with band energies (12 atoms, 36 k-points, bands at 5 k-points): 4.6 min on 16 vCPUs (Intel Xeon).", "Our DFT code, r²SCAN DFPT permittivity and Born charges with their ground state (12 atoms, 3×3×3 k-mesh): 14 min on 4 vCPUs (AMD EPYC 9R45).", "Our DFT code, r²SCAN DFPT Γ-point phonons with their ground state (12 atoms, 3×3×3 k-mesh): 3.7 min on one H100 GPU.", "pydefect, finite-size charge corrections, 13 runs: 2 to 5 s each on 4 vCPUs, summing to 34 s.", "Its runs, timed or not, include those on the perfect crystal, and the semilocal search for the defect's structures."]}}